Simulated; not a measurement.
{"fragment": "CH2CH2I", "formula": "C2H4I", "covered_by": "tmm*, 3 in the cell, or 2.9 a nm²", "abbreviations": {"tmm": "trimethylenemethane, C4H6"}, "face": "Ru(0001)", "about": "Part of a network of reactions for the thermal atomic layer deposition of Ru on itself. The slab was cut from the crystal at rev-vdW-DF2's lattice (a = 2.711, c = 4.276 Å), and is 6.4 Å thick, with its lowest 50% of atoms held. In rev-vdW-DF2's tests of this slab with Cl, CO and an adatom, a finer k-mesh than the energies' moved an energy of adsorption by up to 0.01 eV (0.5%), a wider cell (where the site was the same) by 0.01 eV (0.6%), and more held layers by 0.07 eV (3.3%), where the percentages are of those energies' mean size.", "method": "Plane-wave PAW DFT in our DFT code. rev-vdW-DF2 made the structures and vibrations, from starts that learned potentials proposed, and r²SCAN+rVV10, optB88-vdW and RPBE are single points on those structures. optB88-vdW is close kin to rev-vdW-DF2, so their agreement shows little. RPBE has no dispersion, so it binds large fragments too weakly, to the slab and to each other. A star marks what is adsorbed. Energies are electronic, with no zero-point energy unless they say so. PET-MAD ran with D3 dispersion. The slab is Ru64, with its lowest 32 atoms held, in a cell of 1.02 nm² by 25 Å, with a dipole correction. Its k-mesh is 2×2 shifted for structures and 3×3 shifted for energies, which are extrapolated from a Gaussian smearing of 0.2 eV. Each energy had a search for lower electronic states. rev-vdW-DF2's also tested for a magnet, and the other methods have spin only where it found one. In a bond or a structure the slab's atoms are marked (s) and the layer's (l), and z is from the slab's highest atom under the layer alone. Atoms count as bonded within 1.22 times the sum of their covalent radii plus 0.1 Å, and hollows of different stacking aren't told apart. Wavenumbers are with the slab held still, so by the reduced mass the stretch of a bond to one of its atoms is too low, by up to about half where that atom is much the lighter. The layer is held still too, so the stretch of a heavy atom's bond to one of its light atoms can be several times too low. The layer's copies are spectators, and whatever the equation names is added to them. Every structure has that same count, which stay whole on the slab but are arranged anew, and its energy is taken against the layer alone, as its own search arranged it, which needn't be the lowest way. What is added can squeeze the spectators into the rest of a small cell, which can cost more than on a wide face at this coverage. Only a metal atom that is added, bare or in a complex, may bond to spectators, and not if one of its ligands is their like. Any other bond to one counts as another species, and so as another step. Whether such a layer would form, or last at a process's temperature, isn't tested here.", "the_layer_alone_in_rev-vdW-DF2": {"copies_by_their_bonds": {"C to 1 Ru (×3)": 2, "C to 1 Ru (×4)": 1}}, "known_errors": ["Against 9 binding energies of H, O and small molecules on Ru, Rh and Ir, derived from measurements, the mean absolute error was 0.33 eV (29% of the mean size) in rev-vdW-DF2, 0.49 (43%) in r²SCAN+rVV10, 0.33 (29%) in optB88-vdW and 0.29 (25%) in RPBE. In rev-vdW-DF2, all of them were too strong. RPBE's error is mostly that of NH₃ and two alkanes, which it binds too weakly or not at all. In rev-vdW-DF2, 7 differences between them of over 0.2 eV (0.61 on average) were 25% off, and 100% had the right sign. So rev-vdW-DF2 missed our pass mark (0.2 eV and 25%, with differences under 50% off and 85% right in sign). Trends between faces are barely tested. No measured case had a halogen, a precursor or a large ligand, or was on Mo or a compound.", "That check is of clean faces. Among spectators only two values were checked, water's binding among O on Ru and CO's barrier to burning among O on Rh (with 0.44 of a layer, against the measured 0.5), and the mean absolute error was 0.18 eV (20% of the mean size) in rev-vdW-DF2, 0.33 (37%) in r²SCAN+rVV10, 0.18 (21%) in optB88-vdW and 0.27 (30%) in RPBE. These are too few for a pass.", "A lower arrangement may exist. A fragment that is no step's reactant has seldom had such a start.", "Of 161 random states and tops on covered faces, a search twice as long from another seed found one lower by over 0.1 eV for 29 (18%), by 1.12 eV at most, and only a higher one for 25. It found one for 1 of the 2 that had none.", "In 14 random cases with no spin in the narrower cells, VASP's r²SCAN+rVV10 gave the saddles' heights over their two ends within 0.008 eV of this program's on average (1.0% of their mean size), and 0.04 eV at worst."], "search": "The learned potential PET-MAD relaxed 72 starts, and then 32 changes to the lowest. Some were set aside, as it broke up (14 starts); it bonded to a spectator (8 starts); two spectators came within bonding distance (2 starts); a spectator broke up (2 starts). Another learned potential relaxed the lowest again. DFT relaxed 5 of the proposed structures.", "reaction": "2 CH4(g) + HI(g) → CH2CH2I* + 2.5 H2(g)", "its_energy_eV": {"covered": {"rev-vdW-DF2": 1.88, "r²SCAN+rVV10": 1.88, "optB88-vdW": 1.96, "RPBE": 3.62, "range": "1.74 eV, 75% of their mean size (0.08 eV without RPBE)", "signs": "agree"}}, "in_rev-vdW-DF2": {"bonded": "C to 3 Ru; H to 1 Ru (×2)", "bonds_to_the_slab_Å": {"C1–Ru(s)": [2.22, 2.36, 2.37], "H2–Ru(s)": [1.96], "H3–Ru(s)": [1.93]}, "own_bonds_Å": {"C1–H2": 1.16, "C1–H3": 1.16, "C1–C4": 1.49, "C4–H5": 1.09, "C4–H6": 1.09, "C4–I7": 2.28}, "bader_charge_e": -0.42, "bader_charges_e": {"C1": -0.28, "H2": -0.02, "H3": -0.02, "C4": -0.07, "H5": 0.06, "H6": 0.05, "I7": -0.14}, "work_function_eV": {"the_layer_alone": 4.04, "with_it": 4.57}, "wavenumbers_cm-1": "17 26 80 129 175 286 347 437 600 778 1010 1052 1072 1172 1336 1362 1399 2329 2366 3037 3116", "to_the_nearest_spectators_Å": ["H5–H(l) 1.99", "H6–H(l) 2.24", "H6–H(l) 2.26"], "structure_Å": "C1 0.00 0.00 1.68; H2 -0.93 -0.67 1.84; H3 0.87 -0.76 1.80; C4 0.08 0.83 2.91; H5 -0.77 1.49 3.08; H6 1.03 1.37 3.03; I7 0.04 -0.46 4.79; Ru(s) -1.37 -0.84 -0.06; Ru(s) 1.31 -0.85 -0.08; Ru(s) -0.03 1.44 0.00; H(l) -2.20 2.71 2.42; H(l) 2.98 1.70 2.00; H(l) 0.65 3.56 2.59"}, "notes": ["On the clean face it relaxed to C2H4* + I*."], "doubts": ["Some of these results are doubtful; see the notes after them."], "notes_on_the_results": {"doubts": ["In rev-vdW-DF2 2 of 5 starts of CH2CH2I* didn't stay as they were. The lowest of those became C2H4* + I*, 0.56 eV below the given state, which may be short-lived."]}, "run_times": ["a search for a fragment's layers with the learned potential PET-MAD (124 atoms): 1,843 s on 16 vCPUs (AMD EPYC).", "anneals by molecular dynamics, and relaxations with a learned potential, and not DFT (94 atoms): 102 s on one shared H100.", "relaxations with a learned potential, and not DFT, 2 runs (94 to 101 atoms): 1 to 3 s each on one shared H100.", "rev-vdW-DF2 relaxation of a slab in our DFT code, 9 runs (94 to 101 atoms): 94 to 480 s each on 16 vCPUs (AMD EPYC, Intel Xeon).", "rev-vdW-DF2 single point on a slab in our DFT code, with a search for lower electronic states, 4 runs (94 to 101 atoms): 31 to 359 s each on 16 vCPUs (AMD EPYC).", "a search for a fragment's poses with the learned potential PET-MAD (71 atoms): 662 s on 16 vCPUs (AMD EPYC).", "a search for a fragment's poses among spectators with the learned potential PET-MAD (101 atoms): 558 s on 16 vCPUs (Intel Xeon).", "r²SCAN+rVV10 single point on a slab in our DFT code, with a search for lower electronic states, 2 runs (94 to 101 atoms): 135 to 159 s each on 16 vCPUs (AMD EPYC).", "optB88-vdW single point on a slab in our DFT code, with a search for lower electronic states, 2 runs (94 to 101 atoms): 70 to 136 s each on 16 vCPUs (AMD EPYC, Intel Xeon).", "RPBE single point on a slab in our DFT code, with a search for lower electronic states, 2 runs (94 to 101 atoms): 39 to 86 s each on 16 vCPUs (AMD EPYC, Intel Xeon).", "rev-vdW-DF2 force constants of an adsorbate by finite differences in our DFT code, 2 runs (101 atoms): 523 to 846 s each on 16 vCPUs (Intel Xeon)."]}